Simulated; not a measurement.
{"formula": "SnP4O11", "space_group": "P2_1/c", "property": "relaxed structure and formation energy", "method": {"name": "r²SCAN", "program": "dft", "known_error": "On oxides and halides in our tests, it missed measured formation enthalpies by 0.07 eV per atom and volumes by 1% on average. Its competing phases and elements may have used any of our builds. Put on one zero, their energies agreed within 0.13 meV per atom in nine of ten, but about one magnetic run in fifty ended in another state."}, "notes": ["The values with spin–orbit coupling rest on a further run, with no atom moved. All the others leave it out.", "The hull is built from a list of measured and predicted phases of these elements, in the same method. Most of those were relaxed by a learned potential and then loosely by DFT, which in a few left the potential's cell as it was.", "A label such as P1 counts that element's sites, in the structure's order.", "The formation energy is relative to grey Sn, black P (measured enthalpies usually start from red P or else from white P, which lies higher) and O₂ molecules.", "The gap in r²SCAN is typically 20 to 30% too narrow, by our tests."], "caution": "Some of these results are doubtful; see the notes after them.", "values": {"formation_energy_eV_per_atom": -2.096, "energy_above_hull_meV_per_atom": 44, "cohesive_energy_eV_per_atom": 5.1, "band_gap_eV": 4.77, "gap_is_direct": false, "least_direct_gap_eV": 4.83, "density_g_per_cm3": 2.81, "volume_Å3_per_atom": 15.44, "magnetic_order": "none", "formation_energy_with_spin_orbit_eV_per_atom": -2.094, "band_gap_with_spin_orbit_eV": 4.71, "least_direct_gap_with_spin_orbit_eV": 4.78, "dimensions_of_bonding": 3, "is_polar": false, "nearest_neighbours_Å": {"P–O": 1.46, "Sn–O": 2.29}, "neighbours": {"Sn": "6 O at 2.29 to 2.67 Å", "P1, P2, P3 and P4": "4 O at 1.46 to 1.65 Å", "O1, O2, O3, O7 and O8": "1 P at 1.46 to 1.48 Å and 1 Sn at 2.29 to 2.57 Å (P–O–Sn 138 to 167°)", "O4": "1 P at 1.46 Å and 1 Sn at 2.67 Å (P–O–Sn 124°)", "O5, O6, O9, O10 and O11": "2 P at 1.56 to 1.65 Å (131 to 145° apart)"}, "lowest_mixture_of_other_formulas": [{"formula": "SnP2O7", "space_group": "P-1", "share_of_atoms": 0.625, "formation_energy_eV_per_atom": -2.238, "structure_is_from": "the Materials Project"}, {"formula": "P2O5", "space_group": "Pnma", "share_of_atoms": 0.35, "formation_energy_eV_per_atom": -2.118, "structure_is_from": "the Materials Project"}, {"formula": "P", "share_of_atoms": 0.025}], "energy_above_that_mixture_meV_per_atom": 44}, "structure": {"cell": {"a": 5.966, "b": 22.462, "c": 7.598, "beta": 103.94}, "sites": [["Sn", "4e", -0.0097, 0.1048, 0.4099], ["P", "4e", 0.313, 0.0766, 0.8731], ["P", "4e", 0.3744, 0.6831, 0.518], ["P", "4e", 0.4199, 0.6917, 0.9198], ["P", "4e", 0.4255, 0.0207, 0.2362], ["O", "4e", 0.1006, 0.0808, 0.7292], ["O", "4e", 0.1704, 0.6632, 0.3837], ["O", "4e", 0.2212, 0.679, -0.0004], ["O", "4e", 0.2768, 0.0179, 0.3637], ["O", "4e", 0.2629, 0.0439, 1.041], ["O", "4e", 0.315, 0.6966, 0.703], ["O", "4e", 0.3536, 0.5538, 0.2344], ["O", "4e", 0.3691, 0.1554, 0.5433], ["O", "4e", 0.4092, 0.1401, 0.9453], ["O", "4e", 0.4705, 0.5476, 0.6755], ["O", "4e", 0.4992, 0.7398, 0.467]], "relaxed_in": "r²SCAN", "before_relaxation": {"source": "a calculated one from the Materials Project", "space_group": "P2_1/c", "cell": {"a": 5.956, "b": 23.197, "c": 7.942, "beta": 107.48}, "sites": [["Sn", "4e", 0.0062, 0.1132, 0.3744], ["P", "4e", 0.3277, 0.0733, 0.8351], ["P", "4e", 0.3462, 0.6794, 0.564], ["P", "4e", 0.4049, 0.7008, 0.9573], ["P", "4e", 0.4106, 0.0302, 0.2022], ["O", "4e", 0.1174, 0.0753, 0.6788], ["O", "4e", 0.1281, 0.6572, 0.4378], ["O", "4e", 0.2018, 0.6886, 0.0253], ["O", "4e", 0.2421, 0.0347, 0.3066], ["O", "4e", 0.2593, 0.0473, 0.9967], ["O", "4e", 0.3015, 0.6995, 0.7404], ["O", "4e", 0.3566, 0.5593, 0.2563], ["O", "4e", 0.3693, 0.1687, 0.49], ["O", "4e", 0.4338, 0.1362, 0.8881], ["O", "4e", 0.4476, 0.5398, 0.6799], ["O", "4e", 0.4711, 0.7306, 0.4945]]}}, "notes_on_the_results": {"notes": ["DFT reaches this structure both by itself and after a learned potential has taken the relaxation's first steps. No distortion of lower symmetry was looked for, except any that an order of spins or orbitals brings, so the crystal may be unstable against one.", "The crystal's relaxation moved far from the starting structure.", "Through its 6 O, Sn shares corners with 6 P. Through their 4 O, P1 and P2 each share corners with 1 Sn and 3 P (P–O–P 131 to 145°). Through their 4 O, P3 and P4 each share corners with 2 Sn and 2 P (P–O–P 131 to 142°).", "Another structure of this formula, one from the Materials Project in space group Cmce, lies 19 meV per atom below the crystal. That structure has a formation energy of −2.115 eV per atom and 15.5 Å³ per atom, and is listed with 64 atoms in its primitive cell. On its own mesh of k-points, that structure's gap is 5.1 eV in r²SCAN.", "No moments survive from a start with parallel spins.", "The band gap is indirect, from the zone-boundary point k = (0.5, 0, 0) to Γ. The least direct gap lies at the zone-boundary point k = (0, 0, 0.5). Here k is in the reciprocal axes of the conventional cell."]}, "run_times": {"relaxation_and_ground_state": ["The learned potential PET-MAD, first guess at the structure, which DFT may not use (64 atoms): 32 s on 4 vCPUs (Intel Xeon).", "r²SCAN single point, 4 runs (64 atoms): from 8 s (10 k-points) to 57 s (40 k-points) on 16 vCPUs (Intel Xeon), summing to 1.9 min.", "r²SCAN relaxation, 2 runs (64 atoms): 32 s (12 k-points, 10 steps) and 39 s (10 k-points, 13 steps) on 16 vCPUs (Intel Xeon).", "r²SCAN single point with band energies, 2 runs (64 atoms, 12 k-points): 47 s (bands at 38 k-points) and 72 s (bands at 62 k-points) on 16 vCPUs (Intel Xeon).", "r²SCAN+SOC single point with band energies (64 atoms, 10 k-points, bands at 14 k-points): 98 s on 16 vCPUs (Intel Xeon).", "Together these used 1.8 vCPU-hours."]}}